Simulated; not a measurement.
{"formula": "Rb2UHfO6", "space_group": "Fm-3m", "property": "refractive index and optical absorption", "method": {"name": "r²SCAN with spin–orbit coupling, by independent particles, with the shift that would give HSE06's gap without the coupling, and without excitons, local fields or phonons", "program": "dft", "known_error": "In our tests it missed 15 measured gaps of compounds of Tl, Pb or Bi by 0.4 eV on average, mostly too low, and eight refractive indices were 4% too high."}, "notes": ["Each transition is smeared by 0.1 eV, which limits how well an onset is placed.", "The remaining notes are on the crystal's structure and ground state.", "Where empty 5f levels set the gap, that in r²SCAN can be far narrower than a hybrid functional's, and we haven't tested it against measurement.", "With spin–orbit coupling a gap in r²SCAN is usually too narrow, so it needn't be nearer the real one than the gap without."], "caution": "Some of these results are doubtful; see the notes after them.", "values": {"refractive_index_at_long_wavelengths": 2.05, "electronic_permittivity": 4.2, "refractive_index_at_589_nm": 2.11, "abbe_number": 22, "onset_of_direct_absorption_at_1_per_μm_eV": 3.5, "onset_above_band_gap_eV": 0.06, "onset_of_direct_absorption_at_10_per_μm_eV": 4.29, "direct_absorption_at_589_nm_per_μm": 0, "efficiency_of_an_ideal_solar_cell_0.5_μm_thick_by_direct_absorption_percent": 1.3}, "structure": {"cell": {"a": 8.419}, "sites": [["Rb", "8c", 0.25, 0.25, 0.25], ["U", "4a", 0, 0, 0], ["Hf", "4b", 0.5, 0.5, 0.5], ["O", "24e", 0.2497, 0, 0]], "relaxed_in": "r²SCAN", "starting_structure": "a calculated one from the Alexandria database"}, "ground_state": {"method": "r²SCAN", "program": "dft", "energy_above_hull_meV_per_atom": 30, "magnetic_order": "none"}, "notes_on_the_results": {"notes": ["Every transition is moved up by 1.52 eV, which without the coupling would make the least direct gap 3.73 eV, as in HSE06. The coupling narrows r²SCAN's least direct gap by 0.28 eV, to 1.93 eV, which the shift makes 3.45 eV. It narrows r²SCAN's band gap by 0.29 eV, and the same change turns the 3.73 eV in HSE06 into 3.44 eV.", "Up to 10 eV, the mean ε₂, smoothed by 0.1 eV, has peaks of 3.0 at 4.7 eV, 4.5 at 6.1 eV, 4.5 at 7.4 eV and 4.5 at 8.5 eV.", "Without the coupling, by the same functional and shift, absorption would reach 1 per μm at 4.22 eV, which is 0.49 eV above its band gap of 3.73 eV; the index at 589 nm would be 2.12; the Abbe number would be 23.0; a film's efficiency would be 0.1%.", "With an empty 5f shell, the real absorption can begin far under HSE06's gap. UO₃'s begins about 1 eV under it (Wei et al., Chem. Sci. 16, 6744, 2025), and uranyl salts absorb from 2.5 eV (Skrodzki et al., Sci. Rep. 8, 11629, 2018), though our HSE06 gives UO₂F₂ a gap of 5.0 eV. r²SCAN misplaces the f levels of uranium, so the transitions from or to them are unreliable."]}, "run_times": {"this_property": ["HSE06 single point with band energies (10 atoms, 4×4×4 k-mesh, bands at 2 k-points): 31 s on 16 vCPUs (Intel Xeon).", "r²SCAN+SOC single point with band energies (10 atoms, 4×4×4 k-mesh, with a search for the band edges over many further k-points): 12 s on 16 vCPUs (Intel Xeon).", "r²SCAN+SOC single point with independent-particle optics (10 atoms, 5×5×5 k-mesh, 30×30×30 k-mesh for the optics, 98 empty bands): 49 min on 16 vCPUs (Intel Xeon).", "r²SCAN single point with independent-particle optics (10 atoms, 5×5×5 k-mesh, 30×30×30 k-mesh for the optics, 96 bands): 85 s on 16 vCPUs (Intel Xeon).", "r²SCAN single point with independent-particle optics (10 atoms, 5×5×5 k-mesh, 96 bands, k·p interpolation between the k-points): 37 s on 4 vCPUs (Intel Xeon).", "Together these used 14 vCPU-hours."]}}